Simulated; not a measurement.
{"formula": "MgCu5Ga2", "space_group": "P4/mmm", "property": "orbital make-up of the electronic states", "method": {"name": "r²SCAN, with Löwdin's projections of the states", "program": "our DFT code", "known_error": "In our tests on 61 crystals, our DFT code and VASP agreed within 0.05 eV on a centre and 1 point on a share nine times in ten, but another choice of orbitals often changes a share by 10 to 60% of itself, and typically moves a centre by 0.1 eV, or by 0.3 for an early metal's d and 0.7 for a metal's p."}, "notes": ["Our DFT code projects the states on free atoms' orbitals, made orthogonal by Löwdin's method, and our own script averages over energy, so counts and shares are approximate.", "A shell's centre is the mean energy of the middle 80% of its filled states, over all its element's atoms, and its marks are the means around their 10% and 90% points. Its count includes its share of the bonds, so a formally empty shell has one too.", "Energies are from the Fermi level, and states are counted down to −12 eV, or −17 for Ga 4s and Ga 4p. A shell may have gaps between its marks, so its centre is a mean and needn't be a level. Weight in a distant band can pull a mark far out, and the centre too.", "Densities of states are of both spins, and are converged to about 5%, except beside narrow peaks and in dips. Those at the Fermi level are averaged over about 0.1 eV, so beside a steep edge they take in its tail.", "The rest of the states lies in shells that aren't named, such as most elements' outer s, or in no orbital, as between the atoms. Most metals' empty p shells aren't projected on, so their neighbours' counts and shares take in part of that weight."], "structure": {"cell": {"a": 4.167, "c": 5.977}, "sites": [["Mg", "1a", 0, 0, 0], ["Cu", "1d", 0.5, 0.5, 0.5], ["Cu", "4i", 0, 0.5, 0.2657], ["Ga", "1b", 0, 0, 0.5], ["Ga", "1c", 0.5, 0.5, 0]], "relaxed_in": "r²SCAN", "starting_structure": "a calculated one from the Open Quantum Materials Database"}, "values": {"filled_shells": {"Cu 3d": {"electrons_per_atom": 9.8, "centre_eV": -3.46, "lower_mark_eV": -4.6, "upper_mark_eV": -2.3}, "Ga 4s": {"electrons_per_atom": 1.4, "centre_eV": -7.23, "lower_mark_eV": -9.7, "upper_mark_eV": -1.7}, "Ga 4p": {"electrons_per_atom": 3.1, "centre_eV": -3.69, "lower_mark_eV": -6.9, "upper_mark_eV": -0.7}}, "states_at_the_fermi_level_per_eV_per_atom": 0.24, "mean_states_per_eV_per_atom_in_ranges_from_the_fermi_level": {"−1.5 to 0 eV": 0.32, "−0.3 to 0 eV": 0.25, "0 to 0.3 eV": 0.23, "0 to 1.5 eV": 0.19}, "shares_at_the_fermi_level_percent": {"Ga 4p": 45, "Cu 3d": 23, "Ga 4s": 7, "the rest": 25}, "states_at_the_fermi_level_per_eV_per_atom_of_its_element": {"Cu 3d": 0.087, "Ga 4s": 0.07, "Ga 4p": 0.43}}, "ground_state": {"method": "r²SCAN", "program": "our DFT code", "energy_above_hull_meV_per_atom": 59, "magnetic_order": "none"}, "notes_on_the_results": {"notes": ["Within 1.5 eV of the Fermi level the density of states, per eV and atom and averaged over about 0.1 eV, is highest (0.40) at −1.25 eV. Within 1.5 eV of the Fermi level it is lowest (0.16) at +1.10 eV."]}, "run_times": {"this_property": ["Our DFT code, r²SCAN single point with density of states (8 atoms, 486 k-points, 2,816-point k-mesh for the density of states): 15 s on 16 vCPUs (AMD EPYC)."]}}